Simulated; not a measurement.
{"formula": "BiPd2O4", "space_group": "I4_1/a", "property": "orbital make-up of the electronic states", "method": {"name": "r²SCAN, with Löwdin's projections of the states", "program": "our DFT code", "known_error": "In our tests on 61 crystals, our DFT code and VASP agreed within 0.05 eV on a centre and 1 point on a share nine times in ten, but another choice of orbitals often changes a share by 10 to 60% of itself, and typically moves a centre by 0.1 eV, or by 0.3 for an early metal's d and 0.7 for a metal's p."}, "notes": ["Our DFT code projects the states on free atoms' orbitals, made orthogonal by Löwdin's method, and our own script averages over energy, so counts and shares are approximate.", "A shell's centre is the mean energy of the middle 80% of its filled states, over all its element's atoms, and its marks are the means around their 10% and 90% points. Its count includes its share of the bonds, so a formally empty shell has one too.", "What a shell has below the lowest energy that is counted, as in the 2s bands of N, O and F, is left out, so its count can be short.", "Energies are from the Fermi level, and states are counted down to −12 eV, or −17 for Bi 6s. A shell may have gaps between its marks, so its centre is a mean and needn't be a level. Weight in a distant band can pull a mark far out, and the centre too.", "Densities of states are of both spins, and are converged to about 5%, except beside narrow peaks and in dips. Those at the Fermi level are averaged over about 0.1 eV, so beside a steep edge they take in its tail.", "The rest of the states lies in shells that aren't named, such as most elements' outer s, or in no orbital, as between the atoms. Most metals' empty p shells aren't projected on, so their neighbours' counts and shares take in part of that weight.", "These states are calculated without spin–orbit coupling, which would split Bi 6p."], "values": {"filled_shells": {"Bi 6s": {"electrons_per_atom": 1.8, "centre_eV": -9.13, "lower_mark_eV": -10.8, "upper_mark_eV": -2.1}, "Bi 6p": {"electrons_per_atom": 1.2, "centre_eV": -4.75, "lower_mark_eV": -6.8, "upper_mark_eV": -1.5}, "Pd 4d": {"electrons_per_atom": 8.4, "centre_eV": -2.94, "lower_mark_eV": -6.1, "upper_mark_eV": -1.0}, "O 2p": {"electrons_per_atom": 4.9, "centre_eV": -4.11, "lower_mark_eV": -6.6, "upper_mark_eV": -1.2}}, "states_at_the_fermi_level_per_eV_per_atom": 0.56, "mean_states_per_eV_per_atom_in_ranges_from_the_fermi_level": {"−1.5 to 0 eV": 0.67, "−0.3 to 0 eV": 0.44, "0 to 0.3 eV": 0.47, "0 to 1.5 eV": 0.14}, "shares_at_the_fermi_level_percent": {"Pd 4d": 49, "O 2p": 40, "Bi 6s": 5, "Bi 6p": 1, "the rest": 5}, "states_at_the_fermi_level_per_eV_per_atom_of_its_element": {"Bi 6s": 0.2, "Bi 6p": 0.036, "Pd 4d": 0.95, "O 2p": 0.39}}, "structure": {"origin_choice": 2, "cell": {"a": 5.879, "c": 10.078}, "sites": [["Bi", "4a", 0, 0.25, 0.125], ["Pd", "8d", 0, 0, 0.5], ["O", "16f", 0.156, 0.0508, 0.3244]], "relaxed_in": "r²SCAN", "starting_structure": "a calculated one from the Open Quantum Materials Database"}, "ground_state": {"method": "r²SCAN", "program": "our DFT code", "energy_above_hull_meV_per_atom": 0, "magnetic_order": "none"}, "notes_on_the_results": {"notes": ["Within 1.5 eV of the Fermi level the density of states, per eV and atom and averaged over about 0.1 eV, is highest (1.42) at −1.45 eV. It stays above half of that from −2.43 to −0.98 eV, which reaches beyond those 1.5 eV. Unaveraged, it is under 0.002, as in a gap or a very light band, from about +0.21 to +0.96 eV."]}, "run_times": {"this_property": ["Our DFT code, r²SCAN single point with density of states (14 atoms, 7×7×7 k-mesh, 13×13×13 k-mesh for the density of states): 22 s on 16 vCPUs (AMD EPYC)."]}}